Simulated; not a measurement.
{"series": "The ions of W(CO)ₙ, in the gas", "what_changes": "the number of CO ligands, n", "about": "These values are gathered from the members' own records, and the series may have further members that aren't given here. A pair of members is compared in the methods that have both. The methods disagree on it if two put it in opposite orders, each by more than any stated margin, and it's otherwise too close to tell if one is within that margin. Signs are counted likewise. A percentage is null where the mean size is within the margin. Agreement between methods doesn't show that they're right.", "quantities": [{"quantity": "the vertical ionisation energy, in eV", "methods_and_checks": ["Single points in PySCF, in a triple-zeta basis with diffuse functions (quadruple zeta for CCSD(T)), on ωB97X-D3(BJ) structures, with a shared spin–orbit shift and, unless the value is vertical, zero-point energy. A member may never have been made. The check that follows covers only the members that are marked as within it. On 24 measured vertical ionisation energies of transition metals' compounds (d⁰ and d¹⁰ halides and oxides, metallocenes and two carbonyls), ωB97M-V is off by a mean of 0.22 eV (2.3%), which passes the limit of 5% that was set beforehand, as do its trends."], "members": [{"member": "W(CO)2", "ωB97M-V": 7.41, "PBE0-D3(BJ)": 7.59, "r²SCAN-D4": 7.68, "B2GP-PLYP-D3(BJ)": 7.72, "CCSD(T)": 7.58}, {"member": "W(CO)3", "ωB97M-V": 7.93, "PBE0-D3(BJ)": 8.17, "r²SCAN-D4": 8.2, "B2GP-PLYP-D3(BJ)": 8.28, "CCSD(T)": 8.19}, {"member": "W(CO)4", "ωB97M-V": 8.03, "PBE0-D3(BJ)": 8.32, "r²SCAN-D4": 8.41, "B2GP-PLYP-D3(BJ)": 8.4, "CCSD(T)": 8.26}, {"member": "W(CO)5", "note": "ωB97M-V lies 0.34 eV outside the other functionals' range for this value, so the main value is unsure. In smaller compounds of transition metals where it did so, CCSD(T) usually lay towards the others.", "ωB97M-V": 8.08, "PBE0-D3(BJ)": 8.42, "r²SCAN-D4": 8.53, "B2GP-PLYP-D3(BJ)": 8.45}], "agreement": {"margin": 0.05, "all methods": {"on_each_member's_sign": {"agree": 4, "disagree": 0}, "on_each_pair's_order": {"agree": 5, "disagree": 0, "too_close_to_tell": 1}}, "PBE0-D3(BJ) against ωB97M-V": {"on_each_member's_sign": {"agree": 4, "disagree": 0}, "on_each_pair's_order": {"agree": 5, "disagree": 0, "too_close_to_tell": 1}, "mean_difference": 0.263, "mean_absolute_difference_as_percent_of_the_mean_size": 3.3, "mean_absolute_difference_in_changes_between_members_as_percent_of_their_mean_size": 25.1}, "r²SCAN-D4 against ωB97M-V": {"on_each_member's_sign": {"agree": 4, "disagree": 0}, "on_each_pair's_order": {"agree": 5, "disagree": 0, "too_close_to_tell": 1}, "mean_difference": 0.342, "mean_absolute_difference_as_percent_of_the_mean_size": 4.4, "mean_absolute_difference_in_changes_between_members_as_percent_of_their_mean_size": 30.8}, "B2GP-PLYP-D3(BJ) against ωB97M-V": {"on_each_member's_sign": {"agree": 4, "disagree": 0}, "on_each_pair's_order": {"agree": 5, "disagree": 0, "too_close_to_tell": 1}, "mean_difference": 0.35, "mean_absolute_difference_as_percent_of_the_mean_size": 4.5, "mean_absolute_difference_in_changes_between_members_as_percent_of_their_mean_size": 9.5}, "CCSD(T) against ωB97M-V": {"on_each_member's_sign": {"agree": 3, "disagree": 0}, "on_each_pair's_order": {"agree": 3, "disagree": 0}, "mean_difference": 0.22, "mean_absolute_difference_as_percent_of_the_mean_size": 2.8, "mean_absolute_difference_in_changes_between_members_as_percent_of_their_mean_size": 14.5}}}, {"quantity": "the adiabatic ionisation energy, in eV", "methods_and_checks": ["Single points in PySCF, in a triple-zeta basis with diffuse functions (quadruple zeta for CCSD(T)), on ωB97X-D3(BJ) structures, with a shared spin–orbit shift and, unless the value is vertical, zero-point energy. A member may never have been made. Each ion has the lowest form that any start reached. Other isomers weren't searched for, and may lie lower. The check that follows covers only the members that are marked as within it. On 23 measured adiabatic ionisation energies of transition metals' compounds (small oxides, carbonyls, Cp compounds and three monofluorides), ωB97M-V is off by a mean of 0.22 eV (2.9%), which passes the limit of 5% that was set beforehand, as do its trends."], "members": [{"member": "W(CO)2", "note": "The sextet of W(CO)2⁺ lies too close to its quartet to be sure of its spin.", "ωB97M-V": 7.09, "PBE0-D3(BJ)": 7.36, "r²SCAN-D4": 7.5, "B2GP-PLYP-D3(BJ)": 7.48, "CCSD(T)": 7.34}, {"member": "W(CO)3", "ωB97M-V": 7.76, "PBE0-D3(BJ)": 8.1, "r²SCAN-D4": 8.2, "B2GP-PLYP-D3(BJ)": 8.22, "CCSD(T)": 8.09}, {"member": "W(CO)4", "ωB97M-V": 7.83, "PBE0-D3(BJ)": 8.23, "r²SCAN-D4": 8.36, "B2GP-PLYP-D3(BJ)": 8.31, "CCSD(T)": 8.14}, {"member": "W(CO)5", "note": "ωB97M-V lies 0.45 eV outside the other functionals' range for this value, so the main value is unsure. In smaller compounds of transition metals where it did so, CCSD(T) usually lay towards the others.", "ωB97M-V": 7.9, "PBE0-D3(BJ)": 8.35, "r²SCAN-D4": 8.53, "B2GP-PLYP-D3(BJ)": 8.39}], "agreement": {"margin": 0.05, "all methods": {"on_each_member's_sign": {"agree": 4, "disagree": 0}, "on_each_pair's_order": {"agree": 5, "disagree": 0, "too_close_to_tell": 1}}, "PBE0-D3(BJ) against ωB97M-V": {"on_each_member's_sign": {"agree": 4, "disagree": 0}, "on_each_pair's_order": {"agree": 6, "disagree": 0}, "mean_difference": 0.365, "mean_absolute_difference_as_percent_of_the_mean_size": 4.8, "mean_absolute_difference_in_changes_between_members_as_percent_of_their_mean_size": 24.0}, "r²SCAN-D4 against ωB97M-V": {"on_each_member's_sign": {"agree": 4, "disagree": 0}, "on_each_pair's_order": {"agree": 6, "disagree": 0}, "mean_difference": 0.502, "mean_absolute_difference_as_percent_of_the_mean_size": 6.6, "mean_absolute_difference_in_changes_between_members_as_percent_of_their_mean_size": 30.0}, "B2GP-PLYP-D3(BJ) against ωB97M-V": {"on_each_member's_sign": {"agree": 4, "disagree": 0}, "on_each_pair's_order": {"agree": 6, "disagree": 0}, "mean_difference": 0.455, "mean_absolute_difference_as_percent_of_the_mean_size": 6.0, "mean_absolute_difference_in_changes_between_members_as_percent_of_their_mean_size": 12.8}, "CCSD(T) against ωB97M-V": {"on_each_member's_sign": {"agree": 3, "disagree": 0}, "on_each_pair's_order": {"agree": 2, "disagree": 0, "too_close_to_tell": 1}, "mean_difference": 0.297, "mean_absolute_difference_as_percent_of_the_mean_size": 3.9, "mean_absolute_difference_in_changes_between_members_as_percent_of_their_mean_size": 10.8}}}, {"quantity": "the adiabatic electron affinity, in eV", "methods_and_checks": ["Single points in PySCF, in a triple-zeta basis with diffuse functions (quadruple zeta for CCSD(T)), on ωB97X-D3(BJ) structures, with a shared spin–orbit shift and, unless the value is vertical, zero-point energy. A member may never have been made. Each ion has the lowest form that any start reached. Other isomers weren't searched for, and may lie lower. The check that follows covers only the members that are marked as within it. On 36 measured adiabatic electron affinities of transition metals' compounds (mostly oxides and carbonyls, with only two halides), ωB97M-V is off by a mean of 0.20 eV (9.8%), which passes the limit of 12% that was set beforehand, as do its trends."], "members": [{"member": "W(CO)2", "note": "It's within the check. In ωB97M-V, W(CO)2⁻ is a mixture of spins (⟨S²⟩ is 1.28, against 0.75 for a pure doublet), and no energy is corrected for that.", "ωB97M-V": 1.56, "PBE0-D3(BJ)": 1.6, "r²SCAN-D4": 1.65, "B2GP-PLYP-D3(BJ)": 1.63, "CCSD(T)": 1.79}, {"member": "W(CO)3", "note": "It's within the check.", "ωB97M-V": 1.68, "PBE0-D3(BJ)": 1.84, "r²SCAN-D4": 1.9, "B2GP-PLYP-D3(BJ)": 1.85, "CCSD(T)": 1.88}, {"member": "W(CO)4", "note": "It's within the check.", "ωB97M-V": 1.85, "PBE0-D3(BJ)": 2.03, "r²SCAN-D4": 2.16, "B2GP-PLYP-D3(BJ)": 1.98, "CCSD(T)": 1.97}, {"member": "W(CO)5", "note": "It's within the check.", "ωB97M-V": 2.07, "PBE0-D3(BJ)": 2.26, "r²SCAN-D4": 2.39, "B2GP-PLYP-D3(BJ)": 2.16}], "agreement": {"margin": 0.05, "all methods": {"on_each_member's_sign": {"agree": 4, "disagree": 0}, "on_each_pair's_order": {"agree": 6, "disagree": 0}}, "PBE0-D3(BJ) against ωB97M-V": {"on_each_member's_sign": {"agree": 4, "disagree": 0}, "on_each_pair's_order": {"agree": 6, "disagree": 0}, "mean_difference": 0.142, "mean_absolute_difference_as_percent_of_the_mean_size": 8.0, "mean_absolute_difference_in_changes_between_members_as_percent_of_their_mean_size": 27.6}, "r²SCAN-D4 against ωB97M-V": {"on_each_member's_sign": {"agree": 4, "disagree": 0}, "on_each_pair's_order": {"agree": 6, "disagree": 0}, "mean_difference": 0.235, "mean_absolute_difference_as_percent_of_the_mean_size": 13.1, "mean_absolute_difference_in_changes_between_members_as_percent_of_their_mean_size": 45.9}, "B2GP-PLYP-D3(BJ) against ωB97M-V": {"on_each_member's_sign": {"agree": 4, "disagree": 0}, "on_each_pair's_order": {"agree": 6, "disagree": 0}, "mean_difference": 0.115, "mean_absolute_difference_as_percent_of_the_mean_size": 6.4, "mean_absolute_difference_in_changes_between_members_as_percent_of_their_mean_size": 20.0}, "CCSD(T) against ωB97M-V": {"on_each_member's_sign": {"agree": 3, "disagree": 0}, "on_each_pair's_order": {"agree": 3, "disagree": 0}, "mean_difference": 0.183, "mean_absolute_difference_as_percent_of_the_mean_size": 10.8, "mean_absolute_difference_in_changes_between_members_as_percent_of_their_mean_size": 37.9}}}, {"quantity": "the peak of the total cross section for ionisation by electrons, in Å²", "methods_and_checks": ["The binary-encounter-Bethe (BEB) model, on PySCF's Hartree–Fock orbitals with its threshold moved to DFT's ionisation energy, or on G₀W₀'s levels from ωB97X-D3(BJ). Both have core potentials beyond Ne. On 1 measured peak cross section of a transition metal's compound, BEB on Hartree–Fock's levels is off by 0.30 Å² (2.0%), but that is too few to judge."], "members": [{"member": "W(CO)2", "BEB on Hartree–Fock's levels": 11.6, "BEB on G₀W₀'s levels": 13.7}, {"member": "W(CO)3", "BEB on Hartree–Fock's levels": 14.4, "BEB on G₀W₀'s levels": 16.4}, {"member": "W(CO)4", "BEB on Hartree–Fock's levels": 16.3, "BEB on G₀W₀'s levels": 18.8}, {"member": "W(CO)5", "BEB on Hartree–Fock's levels": 18.5, "BEB on G₀W₀'s levels": 21.2}], "agreement": {"BEB on G₀W₀'s levels against BEB on Hartree–Fock's levels": {"on_each_member's_sign": {"agree": 4, "disagree": 0}, "on_each_pair's_order": {"agree": 6, "disagree": 0}, "mean_difference": 2.32, "mean_absolute_difference_as_percent_of_the_mean_size": 15.3, "mean_absolute_difference_in_changes_between_members_as_percent_of_their_mean_size": 11.1}}}, {"quantity": "the mean static electronic polarisability, in Å³", "methods_and_checks": ["ωB97M-V without its VV10 term, in PySCF, with all electrons in x2c-TZVPPall and diffuse functions. The polarisability is the electronic part alone, from the dipole in small static fields. The check that follows covers only the members that are marked as within it. On 16 measured polarisabilities (of hydrides, halides, three metallocenes and OsO4), ωB97M-V is off by a mean of 0.31 Å³ (3.6%), which passes the limit of 6% that was set beforehand, as do its trends."], "members": [{"member": "W(CO)2", "ωB97M-V": 13.7}, {"member": "W(CO)3", "ωB97M-V": 13.5}, {"member": "W(CO)4", "ωB97M-V": 16.7}, {"member": "W(CO)5", "ωB97M-V": 19.6}]}]}